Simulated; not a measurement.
{"formula": "Co3AlSi5", "space_group": "C2/c", "property": "relaxed structure and formation energy", "method": {"name": "r²SCAN", "program": "dft", "known_error": "On alloys and other crystals with few anions or none in our tests, it missed measured formation enthalpies by 0.05 eV per atom and volumes by 1.5% on average. Its competing phases and elements may have used one too. Put on one zero, their energies agreed within 0.13 meV per atom in nine of ten, but about one magnetic run in fifty ended in another state."}, "notes": ["A learned potential took the relaxation's first steps, and DFT finished it. No distortion of lower symmetry was looked for, except any that an order of spins or orbitals brings, so the crystal may be unstable against one.", "The hull is built from a list of measured and predicted phases of these elements, in the same method. Most of those were relaxed by a learned potential and then loosely by DFT, which in a few left the potential's cell as it was.", "In our tests the cohesive energies of 22 transition metals missed by 0.4 eV per atom on average, and a compound carries its elements' errors in proportion.", "The states at the Fermi level are averaged over about 0.1 eV.", "A label such as Co1 counts that element's sites, in the structure's order.", "The formation energy is relative to ferromagnetic fcc Co (lower in r²SCAN than its usual form), fcc Al and diamond Si.", "Our list of phases has no other structure of this formula, so none was compared.", "r²SCAN puts the magnetic metals Cr, Fe and Co too low in energy beside many of their compounds, so one that has been made can seem unstable, most of all where that element is among its competing phases. In our tests, the formation energies of CoSb, Co₂P, Zr₂Co, HfCo₂, FeGe, FeSi and Cr₃Si lay about 0.1 to 0.2 eV per atom above measured ones, but those of Pt's alloys with Cr or Fe (CrPt₃, FePt, FePt₃ and Fe₃Pt) lay about as far below."], "structure": {"cell": {"a": 12.018, "b": 5.358, "c": 7.588, "beta": 108.71}, "sites": [["Co", "4a", 0, 0, 0], ["Co", "8f", 0.1711, 0.4925, 0.3363], ["Al", "4e", 0, 0.7439, 0.25], ["Si", "4e", 0, 0.2491, 0.25], ["Si", "8f", 0.1653, 0.2537, 0.584], ["Si", "8f", 0.1669, 0.2502, 0.0833]], "relaxed_in": "r²SCAN", "before_relaxation": {"source": "a calculated one from the Alexandria database", "space_group": "C2/c", "cell": {"a": 12.116, "b": 5.422, "c": 7.625, "beta": 108.83}, "sites": [["Co", "4a", 0, 0, 0], ["Co", "8f", 0.1713, 0.4917, 0.3366], ["Al", "4e", 0, 0.7426, 0.25], ["Si", "4e", 0, 0.2496, 0.25], ["Si", "8f", 0.165, 0.253, 0.5845], ["Si", "8f", 0.1669, 0.2491, 0.0829]]}}, "values": {"formation_energy_eV_per_atom": -0.379, "energy_above_hull_meV_per_atom": 32, "cohesive_energy_eV_per_atom": 4.95, "band_gap_eV": 0.0, "states_at_fermi_level_per_eV_per_atom": 0.43, "unenhanced_sommerfeld_coefficient_mJ_per_K2_per_mol_of_atoms": 1.02, "density_g_per_cm3": 4.94, "volume_Å3_per_atom": 12.86, "magnetic_order": "none", "dimensions_of_bonding": 3, "is_polar": false, "nearest_neighbours_Å": {"Co–Si": 2.28, "Co–Al": 2.34}, "neighbours": {"Co1": "6 Si (4 at 2.32 and 2 at 2.33 Å) and 2 Al at 2.34 Å", "Co2": "7 Si at 2.28 to 2.34 Å and 1 Al at 2.37 Å", "Al": "4 Co (2 at 2.34 and 2 at 2.37 Å) and 6 Si at 2.65 to 2.71 Å", "Si1": "4 Co (2 at 2.32 and 2 at 2.34 Å), 2 Al at 2.65 and 2.71 Å and 4 Si (2 at 2.67 and 2 at 2.69 Å)", "Si2": "4 Co at 2.28 to 2.33 Å, 5 Si at 2.66 to 2.73 Å and 1 Al at 2.67 Å", "Si3": "4 Co at 2.30 to 2.34 Å, 5 Si at 2.66 to 2.70 Å and 1 Al at 2.68 Å"}, "shortest_distances_of_other_pairs_Å": {"Co–Co": 3.67}, "lowest_mixture_of_other_formulas": [{"formula": "CoSi2", "space_group": "Fm-3m", "share_of_atoms": 0.778, "formation_energy_eV_per_atom": -0.401, "structure_is_from": "the Materials Project"}, {"formula": "Co2Al3Si", "space_group": "Fd-3m", "share_of_atoms": 0.222, "formation_energy_eV_per_atom": -0.447, "structure_is_by_analogy": true}], "energy_above_that_mixture_meV_per_atom": 32}, "notes_on_the_results": {"notes": ["The relaxed crystal is itself among the listed phases, one from Alexandria.", "No lower state came from starting with parallel or opposed spins."]}, "run_times": {"relaxation_and_ground_state": ["The learned potential PET-OMat, first guess at the structure, which DFT may not use (18 atoms): 8 s on 4 vCPUs (Intel Xeon).", "r²SCAN single point, 17 runs: from 10 s (18 atoms, 36 k-points, spin-polarised) to 2.4 min (18 atoms, 135 k-points, spin-polarised, light settings) on 4 vCPUs, summing to 14 min.", "r²SCAN single point (36 atoms, 90 k-points, spin-polarised, light settings): 25 s on 16 vCPUs (AMD EPYC).", "r²SCAN relaxation (18 atoms, 200 k-points, 5 steps): 41 s on 4 vCPUs (Intel Xeon Platinum 8488C).", "r²SCAN relaxation (18 atoms, 432 k-points, 4 steps): 4 s on one H100 GPU.", "r²SCAN single point with band energies (18 atoms, 240 k-points, bands at 282 k-points): 72 s on 4 vCPUs (Intel Xeon 6975P-C).", "Together these used 70 vCPU-minutes and 4 s of an H100."]}}